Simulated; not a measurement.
{"formula": "TiCuAl", "space_group": "Cmcm", "property": "orbital make-up of the electronic states", "method": {"name": "r²SCAN, with Löwdin's projections of the states", "program": "our DFT code", "known_error": "In our tests on 61 crystals, our DFT code and VASP agreed within 0.05 eV on a centre and 1 point on a share nine times in ten, but another choice of orbitals often changes a share by 10 to 60% of itself, and typically moves a centre by 0.1 eV, or by 0.3 for an early metal's d and 0.7 for a metal's p."}, "notes": ["Our DFT code projects the states on free atoms' orbitals, made orthogonal by Löwdin's method, and our own script averages over energy, so counts and shares are approximate.", "A shell's centre is the mean energy of the middle 80% of its filled states, over all its element's atoms, and its marks are the means around their 10% and 90% points. Its count includes its share of the bonds, so a formally empty shell has one too.", "Energies are from the Fermi level, and states are counted down to −12 eV, or −17 for Ti 3d and Al 3p. A shell may have gaps between its marks, so its centre is a mean and needn't be a level. Weight in a distant band can pull a mark far out, and the centre too.", "Densities of states are of both spins, and are converged to about 5%, except beside narrow peaks and in dips. Those at the Fermi level are averaged over about 0.1 eV, so beside a steep edge they take in its tail.", "The rest of the states lies in shells that aren't named, such as most elements' outer s, or in no orbital, as between the atoms. Most metals' empty p shells aren't projected on, so their neighbours' counts and shares take in part of that weight."], "caution": "The crystal's structure or ground state is in some doubt; see the notes after the results.", "structure": {"cell": {"a": 4.073, "b": 10.362, "c": 4.071}, "sites": [["Ti", "4c", 0, 0.0944, 0.25], ["Cu", "4c", 0, 0.7542, 0.25], ["Al", "4c", 0, 0.404, 0.25]], "relaxed_in": "r²SCAN", "starting_structure": "a calculated one from the Alexandria database"}, "values": {"filled_shells": {"Ti 3d": {"electrons_per_atom": 3.0, "centre_eV": -1.79, "lower_mark_eV": -4.8, "upper_mark_eV": -0.3}, "Cu 3d": {"electrons_per_atom": 9.7, "centre_eV": -3.89, "lower_mark_eV": -4.7, "upper_mark_eV": -2.8}, "Al 3p": {"electrons_per_atom": 2.7, "centre_eV": -3.32, "lower_mark_eV": -6.7, "upper_mark_eV": -1.0}}, "states_at_the_fermi_level_per_eV_per_atom": 0.48, "mean_states_per_eV_per_atom_in_ranges_from_the_fermi_level": {"−1.5 to 0 eV": 0.6, "−0.3 to 0 eV": 0.43, "0 to 0.3 eV": 0.61, "0 to 1.5 eV": 0.65}, "shares_at_the_fermi_level_percent": {"Ti 3d": 71, "Al 3p": 12, "Cu 3d": 6, "the rest": 11}, "states_at_the_fermi_level_per_eV_per_atom_of_its_element": {"Ti 3d": 1.03, "Cu 3d": 0.091, "Al 3p": 0.17}}, "ground_state": {"method": "r²SCAN", "program": "our DFT code", "energy_above_hull_meV_per_atom": 48, "magnetic_order": "ferromagnetic", "kind_of_order_is_decided_in_this_method": false}, "notes_on_the_results": {"notes": ["Within 1.5 eV of the Fermi level the density of states, per eV and atom and averaged over about 0.1 eV, is highest (1.13) at the upper end of that range. Within 1.5 eV of the Fermi level it is lowest (0.43) at −0.15 eV.", "The remaining notes are on the crystal's structure and ground state.", "The crystal lies 48 meV per atom above another structure of this formula, one from our own calculations in space group Cmcm too but with its atoms arranged differently.", "The magnetic order is undecided, since the lowest states are too close to rank with confidence. DFT often gives a metal weak moments that the real one lacks, so this one's may not be real."]}, "run_times": {"this_property": ["Our DFT code, r²SCAN single point with density of states (6 atoms, 9×9×9 k-mesh, 4,624-point k-mesh for the density of states, spin-polarised): 29 s on 16 vCPUs (AMD EPYC)."]}}